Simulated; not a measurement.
{"formula": "Sr2CaLaPt", "space_group": "P4/mmm", "property": "optical response and colour of a metal", "method": {"name": "r²SCAN", "program": "dft", "known_error": "In our tests on 21 metals, its reflectance near 633 nm missed the measured one by 4 percentage points in the median, but by 19 to 28 in copper, TiN and AuAl₂, and in an earlier test by 38 in VN."}, "notes": ["The spectrum is that of independent particles, without local fields or spin–orbit coupling. The free electrons' damping isn't calculated, but taken as 0.1 eV. The transitions between bands are smeared by 0.1 eV, and their lifetimes, which would smooth peaks and dips, are left out.", "A reflectance is a flat surface's at normal incidence, and the colour is that of its mirror reflection in daylight. They and ε are means over polarisations. The film is free-standing and has that mean ε, and the sunlight is AM1.5G. The sphere is far smaller than the wavelength, and a value for a range is a mean over photon energy.", "r²SCAN misplaces the f levels of La, so the transitions from or to them are unreliable.", "The lowest plasmon is taken as the first energy at which ε₁ rises through zero with an ε₂ under 2, or under 5 if that zero is sharp. The strongest peak of energy loss can lie far higher. Over 8 eV ε₁ often grazes zero, so the plasmon can be many eV wide, and another zero could have counted. Its energy hasn't been tested against measurement."], "values": {"unscreened_plasma_energy_of_free_electrons_eV": 2.64, "least_unscreened_plasma_energy_over_polarisations_eV": 2.45, "polarisation_of_plasmon_and_onset": "along c", "lowest_plasmon_eV": 10.05, "interband_onset_eV": null, "reflectance_percent": {"450 nm": 38, "550 nm": 62, "633 nm": 67, "650 nm": 68}, "permittivity_at_633_nm": {"ε1": -8.0, "ε2": 8.5}, "interband_ε2": {"0.5 eV": 54, "0.75 eV": 35, "1 eV": 24, "1.25 eV": 21, "1.5 eV": 17, "2 eV": 7.6, "3 eV": 5.3, "5 eV": 3.1}, "plasmonic_quality_−ε1/ε2_at_633_nm": 0.94, "colour_CIELAB": {"L*": 82, "a*": -3, "b*": 20, "C*": 20}, "sunlight_absorbed_by_an_opaque_piece_percent": 41, "daylight_through_a_10_nm_film_percent": 50, "width_of_hyperbolic_range_eV": 0.0, "absorption_of_a_small_sphere_in_water_um2_per_um3": {"400 to 700 nm": 46, "700 to 1350 nm": 6.5}, "mean_interband_ε2_from_800_to_2500_nm": 28}, "structure": {"cell": {"a": 6.108, "c": 5.612}, "sites": [["Sr", "2e", 0, 0.5, 0.5], ["Ca", "1a", 0, 0, 0], ["La", "1c", 0.5, 0.5, 0], ["Pt", "1d", 0.5, 0.5, 0.5]], "relaxed_in": "r²SCAN", "starting_structure": "a calculated one from the Alexandria database"}, "ground_state": {"method": "r²SCAN", "program": "dft", "energy_above_hull_meV_per_atom": 92, "magnetic_order": "none"}, "notes_on_the_results": {"notes": ["The free electrons' plasma energy is 2.64 eV (2.5 across c and 3.0 along c). The plasmon is given for light polarised along c, where the crystal conducts best. That polarisation's ε₁ first rises through zero at 0.77 eV, but with an ε₂ of 21 that is too damped to count as a plasmon. The lowest zero that is sharp, or has little loss, is the plasmon at 10.05 eV. By axis, the lowest plasmons are: 4.44 eV (a zero at 3.49 eV is too damped) across c and none under 8 eV (a zero at 0.77 eV is too damped) along c.", "Up to 8 eV, the mean ε₂ of the transitions between bands has local peaks of 5.4 at 3.0 eV, 5.6 at 3.8 eV and 3.3 at 5.2 eV. For light polarised along c, the ε₂ of the transitions between bands is already over 1 at 0.3 eV, the lowest energy that is looked at, so no onset is given. A clear window, in which it stays under 1 just above the plasmon, is looked for only where the plasmon lies under 5 eV.", "At 633 nm, depending on the polarisation, it reflects 71% across c and 61% along c, a contrast of 10 points.", "Between 0.5 and 5 eV, a small sphere of it in water absorbs with its most prominent peak at 3.24 eV, where its cross-section for each volume is 67 μm² per μm³ and ε is −1.5 + 2.6i for the polarisation that absorbs most. By 5 eV that cross-section has risen further, to 82. The sphere's plasmon needs ε₁ near −3.5 and a small ε₂.", "From 0.77 eV to 1.64 eV, ε₁ is negative for one polarisation and positive for another, and that is the widest of several such stretches. But to count as hyperbolic it has to be larger in size than ε₂ in both, and no such range is 0.05 eV wide. Within that stretch it comes nearest at 1.04 eV, where ε is −14 + 25i across c and 8.3 + 21i along c."]}, "run_times": {"this_property": ["r²SCAN single point with independent-particle optics (5 atoms, 288 k-points, 118 bands, k·p interpolation between the k-points): 2.6 min on 4 vCPUs (Intel Xeon)."]}}